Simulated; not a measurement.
{"material": "amorphous SiO₂/largely crystalline HfO₂ with an oxide layer of 50% Ba and 50% Ta", "family": "dipole layers between amorphous silica and largely crystalline hafnia", "design": {"dopant": "Ta", "codopant": "Ba", "share": 50}, "added_cations_1e14_per_cm2": {"Ba": 3.63, "Ta": 3.63}, "method": "Learned potentials made this structure. NEP89 quenched the two films, and PET-MAD relaxed them, and then, with every mass set to 25 u, melted the middle of the stack at 5000 K, held it at 3200 K for 4.5 ps, cooled it to 1400 K in 9 ps and then to 100 K, and relaxed it. r²SCAN at 500 eV (PAW, Γ point, dipole correction) then relaxed it for up to 12 steps, towards 0.12 eV/Å. Atoms tagged 0 stayed where the potentials put them, and those tagged 2 moved as one body. The undoped stacks' and crystalline oxides' values were calculated beforehand in the DFT code, with the same PAW files. A threshold shift is the vacuum step of a blank, which is the same stack with a layer of HfO₂, less this stack's.", "check_against_measurements": "This method missed its check: for six elements, differences between mean shifts were 0.32 V off, where 0.25 was allowed and predicting no change gives 0.44. That supports a large change's direction, and not its size. The other quantities are unchecked. No measured shift was compared for Ba.", "limits": "There is no silicon channel, gate metal or fixed charge, and the layer was put at the interface by hand. The potentials have no explicit long-range electrostatics. PET-MAD's energies favour large dipoles more than r²SCAN's do, so it probably exaggerates differences between layers. The slab's free faces can set its gap. The melt's height is fixed by an assumed volume for each oxide, which the added thickness mostly repeats.", "note": "This is one small glass. Its step scatters from glass to glass by 0.6 to 1.2 V, depending on the layer, so only the mean of many is a prediction. A state's shares are as the DFT code divides it among the atoms, and another division would give other shares.", "zero_of_the_shifts": "The blank only adds HfO₂ to HfO₂, which should shift nothing, yet its vacuum step lies 0.26 ± 0.05 V from that of the stack with no layer, for an unknown cause. So the zero of these shifts is unsure by about that much, and those from the blank were mostly more negative than the measured ones.", "threshold_shift_of_all_cells_V": {"mean": -0.731, "standard_error": 0.082, "cells": 128, "mean_from_the_stack_with_no_layer": -0.466}, "r2SCAN": {"vacuum_step_hafnia_less_silica_eV": -0.561, "slab_gap_eV": 3.53, "highest_filled_state_shares": {"Si": 0.0, "O": 0.95, "Hf": 0.05, "Ba": 0.0, "Ta": 0.0}, "lowest_empty_state_shares": {"Si": 0.03, "O": 0.34, "Hf": 0.0, "Ba": 0.01, "Ta": 0.61}, "threshold_shift_V": -1.28, "largest_force_left_eV_per_angstrom": 0.122, "dopants": {"Ba": {"effective_coordination_number": 6.2, "oxygen_bond_angstrom": 2.73, "share_of_its_oxygens_on_Si": 0.33, "share_of_its_oxygens_on_Hf": 0.54}, "Ta": {"effective_coordination_number": 4.95, "oxygen_bond_angstrom": 1.943, "share_of_its_oxygens_on_Si": 0.42, "share_of_its_oxygens_on_Hf": 0.26}}, "Si_O_Si_bridges": 43, "oxygens_on_one_Si": 10, "O_O_bonds": 0}, "structure_from_the_learned_potentials": {"cell_angstrom": [10.5, 10.5, 30.0], "elements": "Si O O O O Si Si O O O Si O Si O O Si Si O Si Si O O O O O O O Si O O Si O O O O O O O Si O Si Si O O Si O Si O O O O Si O O O O Si O O O Si O O Si O O Si O O Si Si Si O O O O Hf O O Hf Hf O O O O O Hf O O O O O Hf O O O Hf O O O O O O Hf O O Hf Hf Hf O O O O O Hf O O Hf Hf Hf O O Hf O O Hf O O O O Hf Hf O O Hf O Hf O Hf Hf O Hf Hf O O Ba O O O O O Ta O Ta O O O O O O Ta Ta O Ba Ba Ba", "tags": "1111101001001000110101010100110100111100100110101001001000011110010110111121112112111211121211222122111121221212211111122222212121221122221222221111111111111111111111", "positions_angstrom": [[6.22, 2.755, 12.345], [6.918, 9.084, 12.444], [2.161, 8.252, 11.295], [10.166, 1.994, 13.304], [0.38, 10.266, 17.084], [1.683, 9.349, 6.051], [9.109, 6.941, 9.702], [3.358, 4.165, 8.647], [4.925, 0.256, 5.809], [8.419, 8.244, 10.355], [9.61, 0.079, 6.236], [5.833, 0.377, 8.276], [3.36, 1.693, 11.422], [0.012, 7.313, 8.928], [5.95, 8.423, 5.479], [5.747, 9.278, 8.545], [8.238, 1.755, 10.144], [1.811, 2.178, 11.644], [7.364, 8.308, 6.323], [7.2, 2.074, 15.058], [2.105, 6.207, 7.894], [1.26, 4.145, 13.26], [8.967, 1.576, 6.057], [6.044, 2.95, 15.856], [4.511, 8.769, 7.6], [5.847, 8.977, 10.107], [7.072, 8.589, 7.907], [4.584, 9.181, 6.006], [7.776, 0.228, 10.451], [3.238, 0.089, 11.781], [1.116, 0.447, 8.356], [4.646, 2.39, 12.102], [8.209, 4.13, 6.748], [3.106, 8.949, 5.328], [8.547, 6.985, 13.436], [3.088, 6.022, 12.489], [7.16, 2.658, 11.006], [5.26, 9.262, 14.607], [8.014, 2.541, 6.98], [8.266, 6.064, 8.648], [7.274, 9.265, 10.872], [0.682, 6.831, 7.523], [0.907, 7.991, 6.444], [0.681, 10.397, 12.193], [5.696, 8.422, 13.296], [1.533, 2.036, 8.341], [0.307, 1.529, 11.949], [8.243, 2.182, 8.551], [1.691, 5.069, 10.526], [2.145, 10.183, 7.363], [6.48, 2.259, 6.572], [1.875, 9.822, 11.234], [10.131, 0.107, 7.793], [10.202, 5.732, 6.867], [4.977, 2.603, 18.446], [7.892, 6.78, 6.154], [8.597, 5.654, 7.098], [3.987, 2.076, 7.381], [8.492, 9.428, 5.916], [9.208, 5.925, 10.952], [1.663, 5.283, 12.2], [3.705, 6.564, 9.983], [9.79, 1.827, 10.694], [5.31, 1.259, 7.013], [0.48, 10.253, 5.357], [3.664, 1.838, 9.861], [3.064, 2.584, 8.579], [1.396, 10.289, 9.784], [4.525, 8.137, 12.217], [2.675, 5.5, 9.214], [3.442, 7.239, 11.458], [9.526, 6.058, 12.519], [10.006, 2.493, 18.286], [6.817, 1.791, 13.5], [1.986, 9.198, 22.858], [8.966, 0.036, 19.144], [7.328, 9.179, 19.288], [7.315, 7.821, 20.739], [8.985, 9.198, 22.857], [3.728, 4.136, 19.244], [1.996, 6.789, 20.566], [3.736, 8.872, 24.671], [3.806, 0.103, 20.77], [5.458, 8.089, 19.087], [1.98, 2.854, 18.904], [1.982, 1.226, 22.657], [5.859, 9.903, 16.561], [3.755, 5.312, 21.0], [1.944, 8.216, 18.953], [5.485, 3.947, 22.857], [3.832, 2.648, 20.71], [8.986, 3.95, 22.86], [3.734, 9.222, 19.179], [0.196, 2.624, 20.787], [3.735, 1.18, 24.611], [0.234, 6.432, 24.621], [3.737, 10.311, 23.14], [9.1, 8.04, 18.91], [7.236, 6.43, 24.616], [1.986, 3.95, 22.855], [0.235, 0.059, 21.055], [7.138, 0.042, 20.969], [3.557, 4.321, 16.913], [5.541, 1.454, 20.274], [0.238, 3.62, 24.67], [4.005, 9.183, 17.081], [5.485, 7.726, 24.247], [0.234, 10.313, 23.141], [8.975, 6.575, 20.514], [7.234, 3.621, 24.672], [0.232, 5.308, 21.053], [0.234, 8.874, 24.67], [8.983, 1.227, 22.66], [7.261, 5.374, 20.999], [5.543, 6.602, 20.54], [1.986, 5.382, 19.076], [3.71, 7.838, 20.743], [8.972, 1.423, 20.57], [0.214, 9.33, 19.407], [8.985, 7.727, 24.247], [8.986, 6.478, 22.663], [3.737, 6.43, 24.619], [5.485, 2.475, 24.246], [5.483, 1.226, 22.66], [0.235, 1.18, 24.613], [0.356, 4.134, 19.379], [7.234, 8.872, 24.671], [0.225, 7.835, 20.809], [5.483, 6.474, 22.663], [1.771, 0.3, 19.094], [8.985, 2.475, 24.246], [1.984, 7.728, 24.25], [9.33, 5.354, 18.863], [7.313, 2.469, 20.186], [0.236, 5.065, 23.148], [5.486, 9.197, 22.854], [3.736, 5.064, 23.145], [7.236, 1.179, 24.617], [2.056, 1.568, 20.619], [7.236, 5.062, 23.145], [1.984, 6.478, 22.666], [1.986, 2.475, 24.243], [7.237, 10.313, 23.143], [3.735, 3.621, 24.67], [2.918, 1.299, 17.025], [4.809, 6.641, 16.634], [7.288, 5.58, 15.805], [5.772, 0.092, 18.646], [9.024, 4.651, 13.223], [7.208, 0.696, 15.867], [6.287, 4.263, 12.99], [7.297, 5.532, 14.001], [5.293, 5.399, 18.887], [4.181, 2.648, 16.438], [0.566, 6.452, 12.603], [0.824, 2.357, 15.792], [3.777, 2.052, 14.758], [10.37, 5.057, 15.628], [8.537, 2.974, 15.231], [5.991, 6.907, 13.863], [10.371, 3.547, 14.607], [0.994, 1.464, 17.498], [7.105, 8.592, 17.12], [2.539, 10.435, 14.804], [7.469, 3.791, 17.96], [9.424, 7.28, 16.486]]}, "structure_after_r2SCAN": {"cell_angstrom": [10.5, 10.5, 30.0], "elements": "Si O O O O Si Si O O O Si O Si O O Si Si O Si Si O O O O O O O Si O O Si O O O O O O O Si O Si Si O O Si O Si O O O O Si O O O O Si O O O Si O O Si O O Si O O Si Si Si O O O O Hf O O Hf Hf O O O O O Hf O O O O O Hf O O O Hf O O O O O O Hf O O Hf Hf Hf O O O O O Hf O O Hf Hf Hf O O Hf O O Hf O O O O Hf Hf O O Hf O Hf O Hf Hf O Hf Hf O O Ba O O O O O Ta O Ta O O O O O O Ta Ta O Ba Ba Ba", "tags": "1111101001001000110101010100110100111100100110101001001000011110010110111121112112111211121211222122111121221212211111122222212121221122221222221111111111111111111111", "positions_angstrom": [[6.244, 2.823, 12.207], [6.998, 9.02, 12.423], [2.218, 8.249, 11.304], [10.176, 1.976, 13.251], [0.591, 9.986, 16.768], [1.683, 9.349, 6.051], [9.122, 6.922, 9.7], [3.358, 4.165, 8.647], [4.925, 0.256, 5.809], [8.436, 8.225, 10.334], [9.61, 0.079, 6.236], [5.833, 0.377, 8.276], [3.392, 1.695, 11.398], [0.012, 7.313, 8.928], [5.95, 8.423, 5.479], [5.747, 9.278, 8.545], [8.271, 1.732, 10.12], [1.836, 2.153, 11.606], [7.364, 8.308, 6.323], [7.08, 2.286, 14.88], [2.105, 6.207, 7.894], [1.327, 4.103, 13.23], [8.967, 1.576, 6.057], [6.02, 3.467, 15.366], [4.511, 8.769, 7.6], [5.862, 8.976, 10.105], [7.072, 8.589, 7.907], [4.584, 9.181, 6.006], [7.805, 0.211, 10.444], [3.291, 0.083, 11.732], [1.116, 0.447, 8.356], [4.666, 2.475, 11.99], [8.209, 4.13, 6.748], [3.106, 8.949, 5.328], [8.572, 6.923, 13.416], [3.115, 6.007, 12.469], [7.176, 2.669, 10.882], [5.383, 9.215, 14.548], [8.014, 2.541, 6.98], [8.266, 6.064, 8.648], [7.304, 9.249, 10.852], [0.682, 6.831, 7.523], [0.907, 7.991, 6.444], [0.726, 10.375, 12.17], [5.793, 8.334, 13.271], [1.533, 2.036, 8.341], [0.339, 1.498, 11.915], [8.243, 2.182, 8.551], [1.695, 5.073, 10.517], [2.145, 10.183, 7.363], [6.48, 2.259, 6.572], [1.918, 9.816, 11.208], [10.131, 0.107, 7.793], [10.202, 5.732, 6.867], [5.117, 2.379, 17.964], [7.892, 6.78, 6.154], [8.597, 5.654, 7.098], [3.987, 2.076, 7.381], [8.492, 9.428, 5.916], [9.26, 5.898, 10.933], [1.694, 5.266, 12.193], [3.728, 6.552, 9.966], [9.827, 1.786, 10.65], [5.31, 1.259, 7.013], [0.48, 10.253, 5.357], [3.665, 1.798, 9.828], [3.064, 2.584, 8.579], [1.412, 10.252, 9.761], [4.586, 8.087, 12.217], [2.675, 5.5, 9.214], [3.488, 7.219, 11.445], [9.556, 6.012, 12.5], [10.146, 2.075, 18.31], [6.864, 1.833, 13.341], [2.23, 8.85, 22.639], [9.204, -0.324, 18.951], [7.549, 8.878, 19.08], [7.528, 7.484, 20.501], [9.229, 8.85, 22.637], [3.912, 3.813, 18.993], [2.23, 6.443, 20.366], [3.981, 8.523, 24.452], [3.982, -0.248, 20.656], [5.69, 7.747, 18.819], [2.167, 2.523, 18.719], [2.226, 0.877, 22.437], [5.902, 9.856, 16.503], [3.978, 4.954, 20.774], [2.188, 7.885, 18.782], [5.73, 3.598, 22.638], [4.107, 2.288, 20.409], [9.23, 3.601, 22.641], [3.966, 8.906, 19.055], [0.472, 2.323, 20.684], [3.979, 0.83, 24.392], [0.479, 6.083, 24.402], [3.981, 9.962, 22.921], [9.31, 7.699, 18.681], [7.48, 6.081, 24.397], [2.231, 3.601, 22.636], [0.488, -0.256, 20.822], [7.375, -0.309, 20.776], [3.53, 4.111, 16.637], [5.82, 1.092, 20.242], [0.482, 3.272, 24.451], [4.146, 8.985, 16.958], [5.729, 7.377, 24.028], [0.479, 9.964, 22.922], [9.19, 6.243, 20.302], [7.478, 3.272, 24.453], [0.491, 5.002, 20.853], [0.479, 8.525, 24.451], [9.227, 0.878, 22.441], [7.479, 5.029, 20.763], [5.774, 6.262, 20.314], [2.196, 5.055, 18.878], [3.972, 7.486, 20.55], [9.268, 1.136, 20.308], [0.443, 8.966, 19.225], [9.229, 7.378, 24.028], [9.231, 6.129, 22.443], [3.981, 6.081, 24.4], [5.729, 2.126, 24.027], [5.727, 0.876, 22.441], [0.479, 0.831, 24.394], [0.569, 3.804, 19.232], [7.478, 8.523, 24.452], [0.445, 7.507, 20.612], [5.727, 6.124, 22.444], [1.993, -0.03, 18.853], [9.23, 2.126, 24.027], [2.229, 7.378, 24.031], [9.53, 4.972, 18.731], [7.523, 2.12, 19.972], [0.48, 4.716, 22.928], [5.731, 8.848, 22.635], [3.981, 4.715, 22.926], [7.48, 0.83, 24.398], [2.289, 1.222, 20.408], [7.48, 4.713, 22.926], [2.228, 6.129, 22.446], [2.23, 2.126, 24.023], [7.481, 9.964, 22.924], [3.98, 3.272, 24.451], [2.976, 1.17, 16.696], [4.91, 6.405, 16.493], [7.5, 5.664, 15.82], [5.866, -0.193, 18.606], [9.08, 4.599, 13.189], [6.699, 1.104, 15.915], [6.371, 4.337, 12.77], [7.366, 5.436, 14.025], [5.472, 5.078, 18.65], [4.343, 2.543, 16.145], [0.594, 6.428, 12.615], [0.783, 2.3, 15.775], [4.047, 1.719, 14.509], [10.46, 5.028, 15.538], [8.53, 2.96, 15.151], [6.066, 6.829, 13.856], [10.427, 3.497, 14.567], [1.158, 1.169, 17.312], [7.363, 8.71, 16.915], [2.745, 10.157, 14.628], [7.62, 3.595, 17.799], [9.578, 7.393, 16.139]]}, "run_times": ["melt and quench of 2 cells with the learned potential PET-MAD, 64 runs (166 atoms): 1,967 to 9,373 s each on 4 vCPUs (AMD EPYC, Intel Xeon).", "r²SCAN relaxation, 128 runs (166 atoms): 128 to 1,095 s each on 16 vCPUs (AMD EPYC, Intel Xeon).", "HSE06 single point, 4 runs (166 atoms): 546 to 1,048 s each on 16 vCPUs (AMD EPYC, Intel Xeon)."]}